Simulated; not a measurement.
{"formula": "Sr5Bi3", "space_group": "P6_3/mcm", "property": "surface energy and work function", "of": {"face": "(1 0 -1 1)", "terminations": ["SrBi, with Sr at 0.46 Å beneath it as cut", "Sr, with Bi at 0.15 Å beneath it as cut"]}, "method": {"name": "r²SCAN+rVV10 on a slab", "program": "dft", "known_error": "In our r²SCAN tests on four faces of Fe and Ni, work functions were 0.25 to 1.0 eV too low, and Fe's mean surface energy matched measurement; other magnets' are untested."}, "notes": ["The slab was started in the crystal's magnetic order, and no other was tried at the face.", "The surface stress is rough: in our test on one face of a metal, it went from 0.8 to 1.9 N/m with the mesh and the thickness.", "The cut breaks 16.6 Sr–Bi (3.32 to 3.97 Å) and 11.0 Sr–Sr (3.74 to 4.22 Å) bonds per nm², for the two new faces together.", "The slab's two sides differ, so its energy and stress are their means, and any pair of numbers is in the order of the terminations.", "The slab is bare and stoichiometric. A learned potential (PET-OMat) chose its cut and starting positions, from which r²SCAN+rVV10 relaxed it, with its middle held. A reconstruction may have been missed, and no other thickness was tried.", "The values leave out spin–orbit coupling.", "The remaining notes are on the crystal's structure and ground state.", "r²SCAN+rVV10 can give a metal moments that are too large, or that the real one lacks, and can choose the wrong order."], "caution": "The crystal's structure or ground state is in some doubt; see the notes after the results.", "structure": {"cell": {"a": 9.672, "c": 7.479}, "sites": [["Sr", "4d", "1/3", "2/3", 0], ["Sr", "6g", 0.2518, 0, 0.25], ["Bi", "6g", 0.6097, 0, 0.25]], "relaxed_in": "r²SCAN+rVV10", "starting_structure": "a calculated one from the Materials Project", "slab": {"atoms": 32, "thickness_A": 11.2, "surface_cell": {"a": 9.67, "b": 12.23, "gamma": 66.7}}}, "values": {"mean_surface_energy_J_per_m2": 0.71, "work_function_eV": [3.14, 2.76], "mean_tensile_surface_stress_averaged_over_directions_N_per_m": -0.2, "outer_atoms_move_out_from_slab_middle_A": [{"Sr": -0.39, "Bi": -0.04}, {"Sr": 0.08}]}, "ground_state": {"method": "r²SCAN+rVV10", "program": "dft", "energy_above_hull_meV_per_atom": 0, "magnetic_order": "ferromagnetic", "kind_of_order_is_decided_in_this_method": false}, "notes_on_the_results": {"notes": ["Another cut of this face gives 0.69 J/m².", "The remaining notes are on the crystal's structure and ground state.", "The magnetic order is undecided, since a rougher run with opposed spins, which are slight within the atomic spheres, ended near or below parallel spins and wasn't followed up."]}, "run_times": {"this_property": ["The learned potential PET-OMat, first guess at the structure, which DFT may not use (16 atoms): 10 s on 4 vCPUs (AMD EPYC).", "The learned potential PET-OMat, screening and relaxations of candidate slabs, 3 runs (at most 96 atoms): from 50 s (1 face) to 4.0 min (12 faces) on 16 vCPUs, summing to 6.0 min.", "r²SCAN+rVV10 relaxation in a fixed cell, 4 runs (32 atoms, spin-polarised, cell with vacuum): from 75 s (16 k-points, 5 steps) to 3.9 min (12 k-points, 6 steps) on 16 vCPUs (AMD EPYC), summing to 9.8 min.", "r²SCAN+rVV10 relaxation in a fixed cell (32 atoms, 12 k-points, spin-polarised, cell with vacuum, 6 steps): 7 s on one H100 GPU.", "r²SCAN+rVV10 single point, 7 runs (spin-polarised): from 68 s (16 atoms, 360 k-points) to 5.8 min (32 atoms, 30 k-points, cell with vacuum) on 16 vCPUs (AMD EPYC), summing to 18 min.", "r²SCAN+rVV10 single point (16 atoms, 324 k-points, spin-polarised): 2.7 min on 4 vCPUs (Intel Xeon).", "Together these used 9.3 vCPU-hours and 7 s of an H100.", "These runs were for 5 cuts of its faces together."]}}